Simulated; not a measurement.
{"formula": "NaMnIn2Cl5", "space_group": "Cmc2_1", "property": "relaxed structure and formation energy", "method": {"name": "r²SCAN+U+rVV10 (U = 1.7 eV on Mn)", "program": "dft", "known_error": "On oxides and halides with a U in our tests, it missed measured formation enthalpies by 0.03 eV per atom and volumes by 2% on average. Its competing phases and elements may have used any of our builds. Put on one zero, their energies agreed within 0.13 meV per atom in nine of ten, but about one magnetic run in fifty ended in another state."}, "notes": ["A learned potential took the relaxation's first steps, and DFT finished it. No distortion of lower symmetry was looked for, except any that an order of spins or orbitals brings, so the crystal may be unstable against one.", "The hull is built from a list of measured and predicted phases of these elements, in the same method. Most of those were relaxed by a learned potential and then loosely by DFT, which in a few left the potential's cell as it was.", "The energies of the metals with a U, and of O₂, F₂ and Cl₂, each have a shift that is fitted to measured formation enthalpies.", "A label such as In1 counts that element's sites, in the structure's order.", "The formation energy is relative to bcc Na, Mn's fitted energy, fcc In and Cl₂'s fitted energy.", "Our list of phases has no other structure of this formula, so none was compared.", "Its gap is called direct or indirect in the zone of the magnetic cell, which is twice as large as the crystal's primitive cell and folds its bands.", "In our tests on five chlorides and bromides, the gap in r²SCAN with a U was up to 1.5 eV too narrow.", "r²SCAN+U+rVV10 can choose the wrong magnetic order, or give one to a crystal that really has none."], "caution": "Some of these results are doubtful; see the notes after them.", "structure": {"cell": {"a": 4.047, "b": 17.22, "c": 13.424}, "sites": [["Na", "4a", 0, 0.2128, 0], ["Mn", "4a", 0, 0.4787, 0.4373], ["In", "4a", 0, 0.1106, 0.6754], ["In", "4a", 0, 0.1583, 0.2909], ["Cl", "4a", 0, 0.0477, 1.0345], ["Cl", "4a", 0, 0.2813, 0.6397], ["Cl", "4a", 0, 0.3391, 0.3738], ["Cl", "4a", 0, 0.3795, 0.9977], ["Cl", "4a", 0, 0.4765, 0.7679]], "relaxed_in": "r²SCAN+U+rVV10 (U = 1.7 eV on Mn)", "before_relaxation": {"source": "a calculated one from the Alexandria database", "space_group": "Cmc2_1", "cell": {"a": 4.081, "b": 18.825, "c": 13.801}, "sites": [["Na", "4a", 0, 0.2026, 0], ["Mn", "4a", 0, 0.4494, 0.3954], ["In", "4a", 0, 0.1311, 0.6342], ["In", "4a", 0, 0.1459, 0.2924], ["Cl", "4a", 0, 0.038, 0.9904], ["Cl", "4a", 0, 0.2888, 0.6369], ["Cl", "4a", 0, 0.3268, 0.3607], ["Cl", "4a", 0, 0.3491, 0.9792], ["Cl", "4a", 0, 0.4841, 0.7556]]}}, "values": {"formation_energy_eV_per_atom": -1.392, "energy_above_hull_meV_per_atom": 48, "band_gap_eV": 2.69, "gap_is_direct": true, "least_direct_gap_eV": 2.69, "density_g_per_cm3": 3.44, "volume_Å3_per_atom": 25.98, "magnetic_order": "antiferromagnetic", "kind_of_order_is_decided_in_this_method": true, "net_moment_μB_per_formula_unit": 0.0, "dimensions_of_bonding": 3, "is_polar": true, "nearest_neighbours_Å": {"Mn–Cl": 2.4, "Na–Cl": 2.76, "In–Cl": 2.98}, "neighbours": {"Na": "6 Cl at 2.76 to 2.88 Å [NaCl₆ octahedron, angles 77 to 108°]", "Mn": "5 Cl at 2.40 to 2.57 Å [MnCl₅ trigonal bipyramid]", "In1": "8 Cl at 2.98 to 3.45 Å", "In2": "7 Cl at 3.05 to 3.50 Å [1 more Cl at 3.93 Å]", "Cl1": "2 Mn at 2.45 Å (111° apart), 1 Na at 2.88 Å and 1 In at 3.32 Å", "Cl2": "2 Na at 2.76 Å and 3 In (1 at 2.98 and 2 at 3.05 Å)", "Cl3": "1 Mn at 2.55 Å, 2 Na at 2.79 Å and 3 In (1 at 3.31 and 2 at 3.45 Å)", "Cl4": "1 Mn at 2.57 Å, 1 Na at 2.87 Å and 4 In (2 at 3.13 and 2 at 3.50 Å)", "Cl5": "1 Mn at 2.40 Å and 4 In (2 at 3.09 and 2 at 3.31 Å)"}, "shortest_distances_of_other_pairs_Å": {"Na–Mn": 3.96}, "lowest_mixture_of_other_formulas": [{"formula": "MnInCl3", "space_group": "Pnma", "share_of_atoms": 0.556, "formation_energy_eV_per_atom": -1.373, "structure_is_by_analogy": true}, {"formula": "NaCl", "space_group": "Fm-3m", "share_of_atoms": 0.222, "formation_energy_eV_per_atom": -2.091, "structure_is_from": "the Materials Project"}, {"formula": "In7Cl9", "space_group": "Pa-3", "share_of_atoms": 0.198, "formation_energy_eV_per_atom": -1.074, "structure_is_from": "the Materials Project"}, {"formula": "In", "share_of_atoms": 0.025}], "energy_above_that_mixture_meV_per_atom": 48}, "notes_on_the_results": {"notes": ["The crystal's relaxation moved far from the starting structure.", "Through its 6 Cl, Na shares edges with 2 Na, 2 Mn and 6 In, and corners with 1 Mn and 5 In. Through its 5 Cl, Mn shares edges with 2 Na and 6 In, and corners with 1 Na, 2 Mn (Mn–Cl–Mn 111°) and 1 In. Through its 8 Cl, In1 shares faces with 2 In, edges with 3 Na, 4 Mn and 4 In, and corners with 3 Na and 4 In. Through its 7 Cl, In2 shares faces with 2 In, edges with 3 Na, 2 Mn and 4 In, and corners with 2 Na, 1 Mn and 4 In.", "Occupations of the d shells' natural orbitals, out of 1 for each spin, with U = 1.7 eV on Mn: Mn, majority 1.00 × 2, 0.99 × 3 and minority 0.10, 0.06, 0.05, 0.03 × 2."]}, "run_times": {"relaxation_and_ground_state": ["The learned potential PET-OMat, first guess at the structure, which DFT may not use (18 atoms): 18 s on 4 vCPUs (Intel Xeon).", "r²SCAN+U+rVV10 single point, 2 runs (18 atoms, spin-polarised): 19 s (24 k-points, light settings) and 27 s (20 k-points) on 4 vCPUs (Intel Xeon).", "r²SCAN+U+rVV10 single point, 17 runs (spin-polarised, light settings): from 8 s (18 atoms, 48 k-points) to 44 s (36 atoms, 40 k-points) on 16 vCPUs (Intel Xeon), summing to 5.2 min.", "r²SCAN+U+rVV10 relaxation, 4 runs (spin-polarised): from 10 s (18 atoms, 24 k-points, 2 steps) to 85 s (36 atoms, 48 k-points, 5 steps) on 16 vCPUs (Intel Xeon), summing to 2.5 min.", "r²SCAN+U+rVV10 single point with band energies, 3 runs (36 atoms, 48 k-points, spin-polarised): from 84 s (bands at 10 k-points) to 4.5 min (bands at 48 k-points) on 16 vCPUs (Intel Xeon), summing to 8.1 min.", "Together these used 4.3 vCPU-hours."]}}